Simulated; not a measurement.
{"material": "AlN with Lu on 8.33% of the cation sites, as a (0001) film at -3% biaxial strain", "series": ["AlN with 4 X on cation sites, in a cell of 48 formula units, as a film at -3% strain: the element X changes", "AlN with 4 Lu on cation sites, in a cell of 48 formula units, as a film: the strain changes", "AlN with n Lu on cation sites, in a cell of 48 formula units, as a film at -3% strain: the number n changes"], "method": "Plane-wave PAW DFT in our DFT code, with static nuclei, in a neutral periodic cell of 48 formula units, Al44Lu4N48. Structures were searched with the learned potential PET-MAD, which also proposed the steps, and relaxed on r²SCAN+rVV10's forces at the k-point (¼, ¼, ¼). Values in r²SCAN, PBEsol and LDA are each relaxed again in that functional, on its own lattice, and HSE06's are single points on the r²SCAN+rVV10 structures. Energies, gaps and charges are taken on four k-points that include Γ, after a search for lower electronic states, which also tries spin in the main method, and in the others if the gap is narrow. A gap is between the last filled and the first empty level there, a defect's included. The smooth cutoff is centred at 570 eV, or 510 eV in HSE06. The film is a bulk cell with no surfaces, whose plane is held at this strain from the same composition's stress-free wurtzite phase (positive is tensile). Its height is free. The cations are in one fixed quasi-random arrangement. Coordinations are Hoppe's effective ones, with their weighted bond lengths. The layered structure is the wurtzite's own cell, relaxed with each column's mean buckling held at zero, so it needn't be a minimum. Two cells' levels are lined up by the mean electrostatic potential at their N atoms. There is no vibrational, surface or interface energy.", "known_errors": ["The checks against measurements give mean differences, for r²SCAN+rVV10 unless another method is named. Our marks were set beforehand. A value's is in brackets, and changes between compositions or stresses have to be within 50% of their size, with 80% going the right way.", "The lattice constant a, against AlScN and GaScN films: 0.8% off on 13 values (mark 1%); the changes are 31% off; 9 of 9 go the right way. This met our marks.", "The ratio c/a, against AlScN, AlBN, GaScN and ZnMgO films: 0.9% off on 20 values (mark 1.5%); the changes are 33% off; 12 of 12 go the right way. This met our marks.", "The HSE06 gap, against AlScN, AlBN, AlYN and ZnMgO films: 12% off on 13 values (mark 10%); the changes are 39% off; 7 of 8 go the right way. This missed our marks.", "The dopant's share past which rock salt is lower than wurtzite, against where it first appears in films: 33% off on 4 values (mark 25%). This missed our marks. It's 49% against 35 to 40% in AlScN, 37% against 58% in ZnMgO, and 19% against 30% in AlCrN.", "Other dopants weren't checked, nor the effects of vacancies or strain.", "VASP's r²SCAN+rVV10 differs by 1% on 7 energies (of 339 meV per formula unit on average).", "In undoped crystals, on 33 energies (of 350 meV per formula unit on average), the differences from the RPA are 3% for r²SCAN+rVV10, 5% for r²SCAN, 9% for PBEsol, 6% for LDA and 4% for HSE06.", "A doped cell's stress-free phases are searched twice, the second time harder. So a lower form may remain.", "Another quasi-random arrangement of the dopants changed 36 energies between phases by 5% on average, and 27 meV per formula unit at most."], "energy_over_the_wurtzite_phase_meV_per_formula_unit": {"layered hexagonal (held flat)": {"r²SCAN+rVV10": 661.7, "r²SCAN": 659.1, "PBEsol": 618.7, "LDA": 638.6, "HSE06": 657.6, "methods_agree_on_the_sign": "yes"}}, "lowest_of_these": {"r²SCAN+rVV10": "wurtzite", "r²SCAN": "wurtzite", "PBEsol": "wurtzite", "LDA": "wurtzite", "HSE06": "wurtzite"}, "changes": {"from": "AlN with Lu on 8.33% of the cation sites, as a (0001) film at 0% biaxial strain", "the layered hexagonal (held flat) phase's energy over the wurtzite phase's, in meV per formula unit": {"r²SCAN+rVV10": 259.7, "r²SCAN": 251.9, "PBEsol": 256.7, "LDA": 269.7, "HSE06": 254.5, "methods_agree_on_the_sign": "yes"}, "the wurtzite phase's gap, in eV": {"r²SCAN+rVV10": 0.25, "r²SCAN": 0.25, "PBEsol": 0.23, "LDA": 0.23, "HSE06": 0.26, "methods_agree_on_the_sign": "yes"}, "the wurtzite phase's last filled and first empty levels, in eV": {"HSE06": [-0.07, 0.19]}}, "phases": {"wurtzite": {"search": "PET-MAD relaxed 17 starts, of which 17 kept this phase, and r²SCAN+rVV10 refined 1.", "r²SCAN+rVV10": {"a_A": 3.062, "c_A": 5.111, "c_over_a": 1.669, "mean_u": 0.3746, "least_and_most_buckling_of_a_column_A": [0.51, 0.7], "volume_per_cation_site_A3": 20.75, "by_element": {"Al": {"coordination": 4.0, "bond_A": 1.871, "bader_charge_e": 2.5}, "Lu": {"coordination": 4.0, "bond_A": 2.105, "bader_charge_e": 1.91}, "N": {"coordination": 3.9, "bond_A": 1.878, "bader_charge_e": -2.45}}, "mean_stress_in_the_plane_GPa": -14.3}, "r²SCAN": {"a_A": 3.066, "c_A": 5.117}, "PBEsol": {"a_A": 3.07, "c_A": 5.123}, "LDA": {"a_A": 3.045, "c_A": 5.083}, "gap_eV": {"r²SCAN+rVV10": 4.66, "r²SCAN": 4.67, "PBEsol": 3.94, "LDA": 4.2, "HSE06": 5.44}}, "layered hexagonal (held flat)": {"r²SCAN+rVV10": {"a_A": 3.062, "c_A": 4.701, "c_over_a": 1.535, "mean_u": 0.5, "least_and_most_buckling_of_a_column_A": [0.0, 0.0], "volume_per_cation_site_A3": 19.08, "by_element": {"Al": {"coordination": 3.1, "bond_A": 1.757, "bader_charge_e": 2.52}, "Lu": {"coordination": 4.1, "bond_A": 2.055, "bader_charge_e": 1.89}, "N": {"coordination": 3.0, "bond_A": 1.763, "bader_charge_e": -2.47}}, "mean_stress_in_the_plane_GPa": -54.9}, "r²SCAN": {"a_A": 3.066, "c_A": 4.784}, "PBEsol": {"a_A": 3.07, "c_A": 4.669}, "LDA": {"a_A": 3.045, "c_A": 4.602}, "gap_eV": {"r²SCAN+rVV10": 3.51, "r²SCAN": 3.68, "PBEsol": 2.89, "LDA": 2.8, "HSE06": 4.23}, "last_filled_and_first_empty_levels'_shifts_from_the_wurtzite_phase_eV": {"HSE06": [1.29, 0.07]}}}, "r²SCAN+rVV10_structure_of_the_wurtzite_phase": {"cell_A": [[9.185, 0.0, 0.0], [0.0, 10.606, 0.0], [0.0, 0.0, 10.222]], "fractional_positions": {"Al": "0.9986 0.0020 0.0000; 0.1649 0.2506 0.9991; 0.0015 0.1673 0.2497; 0.1602 0.4158 0.2466; 0.9949 0.9993 0.4991; 0.1604 0.2516 0.4986; 0.9997 0.1667 0.7488; 0.1621 0.4171 0.7546; 0.9980 0.5008 0.9995; 0.1641 0.7498 0.0008; 0.0023 0.6674 0.2490; 0.1618 0.9165 0.2448; 0.9940 0.4987 0.5004; 0.1601 0.7531 0.4985; 0.0013 0.6653 0.7496; 0.1615 0.9154 0.7564; 0.3322 0.0003 0.9999; 0.5006 0.2467 0.0069; 0.3299 0.1707 0.2460; 0.5049 0.4102 0.2455; 0.5062 0.2462 0.4926; 0.3305 0.1622 0.7541; 0.3301 0.5023 0.0090; 0.4974 0.7516 0.9950; 0.3292 0.6754 0.2471; 0.5003 0.9203 0.2432; 0.5043 0.7536 0.5068; 0.3281 0.6715 0.7539; 0.5015 0.9165 0.7564; 0.6685 0.0009 0.9989; 0.8334 0.2496 0.9990; 0.6699 0.1641 0.2493; 0.8366 0.4118 0.2504; 0.6737 0.9969 0.4981; 0.8335 0.2485 0.4986; 0.6681 0.1597 0.7468; 0.8384 0.4151 0.7506; 0.6700 0.4988 0.0029; 0.8369 0.7526 0.9954; 0.8381 0.9205 0.2484; 0.6761 0.4973 0.5041; 0.8365 0.7505 0.5068; 0.6707 0.6692 0.7494; 0.8357 0.9173 0.7503", "Lu": "0.3345 0.0005 0.4992; 0.5010 0.4098 0.7569; 0.3321 0.5019 0.4890; 0.6660 0.6705 0.2537", "N": "0.0004 0.0048 0.1844; 0.1644 0.2515 0.1831; 0.9983 0.1638 0.4372; 0.1433 0.4094 0.4277; 0.0004 0.0012 0.6865; 0.1673 0.2505 0.6878; 0.9997 0.1673 0.9348; 0.1656 0.4175 0.9414; 0.9972 0.5018 0.1848; 0.1636 0.7504 0.1845; 0.9976 0.6638 0.4374; 0.1467 0.9119 0.4275; 0.0003 0.4992 0.6871; 0.1636 0.7530 0.6863; 0.0006 0.6656 0.9346; 0.1637 0.9163 0.9419; 0.3301 0.0030 0.1898; 0.5016 0.2434 0.1893; 0.3305 0.1872 0.4277; 0.5238 0.4088 0.4314; 0.3301 0.9950 0.7090; 0.4981 0.2261 0.6755; 0.3332 0.1687 0.9400; 0.4975 0.4163 0.9643; 0.3327 0.5021 0.2001; 0.4829 0.7601 0.1747; 0.3342 0.6923 0.4306; 0.5215 0.9093 0.4262; 0.3178 0.5085 0.6963; 0.4984 0.7508 0.6935; 0.3304 0.6670 0.9393; 0.5015 0.9191 0.9399; 0.6698 0.9999 0.1839; 0.8354 0.2473 0.1859; 0.6716 0.1612 0.4349; 0.8346 0.4134 0.4364; 0.6682 0.9943 0.6857; 0.8322 0.2488 0.6862; 0.6659 0.1676 0.9347; 0.8339 0.4153 0.9359; 0.6719 0.4854 0.1834; 0.8511 0.7603 0.1782; 0.6688 0.6651 0.4625; 0.8350 0.9130 0.4359; 0.6835 0.5055 0.6867; 0.8380 0.7525 0.6918; 0.6673 0.6665 0.9394; 0.8339 0.9191 0.9348"}}, "run_times": ["one phase's search with PET-MAD, and its r²SCAN+rVV10 relaxations in our DFT code (96 atoms): 211 s on 4 vCPUs (AMD EPYC).", "one phase's search with PET-MAD, and its r²SCAN+rVV10 relaxations in our DFT code (96 atoms): 113 s on 8 vCPUs (AMD EPYC).", "one phase's r²SCAN+rVV10 relaxations in our DFT code as a clamped film, with starts and steps from PET-MAD (96 atoms): 185 s on 8 vCPUs (Intel Xeon).", "one route's r²SCAN+rVV10 relaxations and elastic bands in our DFT code, with starts and steps from PET-MAD (96 atoms): 655 s on 8 vCPUs (Intel Xeon).", "r²SCAN+rVV10 single points in our DFT code, with a search for lower electronic states and Bader charges (96 atoms): 421 s on 8 vCPUs (Intel Xeon).", "the phases, bands and saddle relaxed again in r²SCAN, in our DFT code, with steps from PET-MAD (96 atoms): 1,005 s on 8 vCPUs (Intel Xeon).", "r²SCAN single points in our DFT code, with a search for lower electronic states (96 atoms): 116 s on 8 vCPUs (AMD EPYC).", "the phases, bands and saddle relaxed again in PBEsol, in our DFT code, with steps from PET-MAD (96 atoms): 827 s on 8 vCPUs (Intel Xeon).", "PBEsol single points in our DFT code, with a search for lower electronic states (96 atoms): 181 s on 8 vCPUs (Intel Xeon).", "the phases, bands and saddle relaxed again in LDA, in our DFT code, with steps from PET-MAD (96 atoms): 1,266 s on 8 vCPUs (Intel Xeon).", "LDA single points in our DFT code, with a search for lower electronic states (96 atoms): 75 s on 8 vCPUs (Intel Xeon).", "HSE06 single points in our DFT code, with a search for lower electronic states (96 atoms): 25 s on one H100."]}